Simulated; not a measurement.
{"formula": "BaMg2Ga3", "space_group": "Cmcm", "property": "orbital make-up of the electronic states", "method": {"name": "r²SCAN, with Löwdin's projections of the states", "program": "our DFT code", "known_error": "In our tests on 61 crystals, our DFT code and VASP agreed within 0.05 eV on a centre and 1 point on a share nine times in ten, but another choice of orbitals often changes a share by 10 to 60% of itself, and typically moves a centre by 0.1 eV, or by 0.3 for an early metal's d and 0.7 for a metal's p."}, "notes": ["Our DFT code projects the states on free atoms' orbitals, made orthogonal by Löwdin's method, and our own script averages over energy, so counts and shares are approximate.", "A shell's centre is the mean energy of the middle 80% of its filled states, over all its element's atoms, and its marks are the means around their 10% and 90% points. Its count includes its share of the bonds, so a formally empty shell has one too.", "Energies are from the Fermi level, and states are counted down to −17 eV. A shell may have gaps between its marks, so its centre is a mean and needn't be a level. Weight in a distant band can pull a mark far out, and the centre too.", "Densities of states are of both spins, and are converged to about 5%, except beside narrow peaks and in dips. Those at the Fermi level are averaged over about 0.1 eV, so beside a steep edge they take in its tail.", "The rest of the states lies in shells that aren't named, such as most elements' outer s, or in no orbital, as between the atoms. Most metals' empty p shells aren't projected on, so their neighbours' counts and shares take in part of that weight.", "The empty d shell of Ba is projected on for the shares, and not for the counts.", "The d shell of Ba is wide enough to take in part of the neighbours' states, so its weight at the Fermi level can be too high.", "These states are calculated without spin–orbit coupling, which would split Ba 5p."], "values": {"filled_shells": {"Ba 5p": {"electrons_per_atom": 6.0, "centre_eV": -13.74, "lower_mark_eV": -13.8, "upper_mark_eV": -13.3}, "Ga 4s": {"electrons_per_atom": 1.4, "centre_eV": -6.11, "lower_mark_eV": -8.7, "upper_mark_eV": -2.1}, "Ga 4p": {"electrons_per_atom": 2.9, "centre_eV": -2.39, "lower_mark_eV": -6.6, "upper_mark_eV": -0.5}}, "states_at_the_fermi_level_per_eV_per_atom": 0.38, "mean_states_per_eV_per_atom_in_ranges_from_the_fermi_level": {"−1.5 to 0 eV": 0.48, "−0.3 to 0 eV": 0.39, "0 to 0.3 eV": 0.35, "0 to 1.5 eV": 0.39}, "shares_at_the_fermi_level_percent": {"Ga 4p": 65, "Ba 5d": 20, "Ga 4s": 5, "the rest": 10}, "states_at_the_fermi_level_per_eV_per_atom_of_its_element": {"Ba 5d": 0.45, "Ga 4s": 0.04, "Ga 4p": 0.49}}, "structure": {"cell": {"a": 10.095, "b": 8.73, "c": 6.649}, "sites": [["Ba", "4c", 0, 0.1862, 0.25], ["Mg", "8e", 0.2885, 0, 0], ["Ga", "4c", 0, 0.568, 0.25], ["Ga", "8g", 0.1333, 0.8132, 0.25]], "relaxed_in": "r²SCAN", "starting_structure": "a calculated one from the Alexandria database"}, "ground_state": {"method": "r²SCAN", "program": "our DFT code", "energy_above_hull_meV_per_atom": 65, "magnetic_order": "none"}, "notes_on_the_results": {"notes": ["Within 1.5 eV of the Fermi level the density of states, per eV and atom and averaged over about 0.1 eV, is highest (0.64) at −1.45 eV. It stays above half of that from −2.28 to −0.48 eV, which reaches beyond those 1.5 eV. Within 1.5 eV of the Fermi level it is lowest (0.27) at +0.50 eV."]}, "run_times": {"this_property": ["Our DFT code, r²SCAN single point with density of states, 2 runs (12 atoms, 6×6×6 k-mesh, 10×10×10 k-mesh for the density of states): 33 to 40 s each on 16 vCPUs (AMD EPYC).", "Of these, the runs added for the analysis of the shells (methods run: r²SCAN) used 11 vCPU-minutes.", "Of these, the runs added for the analysis of the Fermi level (methods run: r²SCAN) used 8.8 vCPU-minutes.", "A calculation may also rest on runs that weren't added for it."]}}